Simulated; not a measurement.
{"material": "amorphous Sb₄₀Se₃₈S₂₂", "nominal_atomic_percent": {"S": 22.0, "Sb": 40.0, "Se": 38.0}, "how_its_cells_were_made": "A learned potential (a NEP) cooled 6 melts of about 100 atoms (starting temperature 1200 K) at 0.7 K/ps, under 0.3 GPa, and another, PET-MAD, annealed them. VASP, in r²SCAN+rVV10 without spin, then relaxed each glass's atoms and volume at 0 K. The melts were cooled under a load, which was chosen to bring six trial glasses near their measured densities. So fast a quench leaves more disorder than a real glass has, and the composition may really crystallise or unmix.", "cells": 6, "density": {"method": "The volume that VASP's r²SCAN+rVV10 gave after the learned potential's quench.", "known_error": "It was about 4% under the measured density in 32 chalcogenide glasses and films.", "g_per_cm3": 4.76}, "thermal_conductivity": {"method": "Calculated by the harmonic theory of Allen and Feldman, in r²SCAN+rVV10 without spin, by our plane-wave PAW DFT code. That relaxed each cell's atoms again at its volume, to 0.003 eV/Å, and found its force constants by perturbation theory, at 300 eV and Γ. They were interpolated to 4×4×4 wavevectors, with the long-ranged forces of the Born charges. A mode's diffusivity sums its couplings to the others by the heat flux, and we gave that sum's delta function a Gaussian's standard deviation of 0.37 to 0.38 meV, which is four spacings of the lower half of the modes. The modes have Bose–Einstein statistics, and the structure is frozen at every temperature. Anharmonicity, the long free paths of sound waves, any electrons' heat and a film's interfaces are left out.", "known_error": "It usually reads low, and it failed its check on changes. For about 35 chalcogenide glasses and films at room temperature, it gave a median of about 0.75 of the measured value, and 0.6 to 1.15 for eight in ten. Most bulk selenides read about 0.7, as did Ge₂Sb₂Te₅, the best-measured film, while one laboratory's films and two Te-rich glasses mostly read high. It followed the changes among bulk Ge–Ga–Se glasses, but among like tellurides it did worse than assuming none. Other temperatures are unchecked, and many such glasses soften or crystallise below 600 K.", "numerical_tests": "In tests on about ten chalcogenide cells, another k-point moved the value at 300 K by up to 4%, and the recommended 500 eV by about 1% at most. Leaving out the Born charges' forces lowered it by 2 to 6%. VASP's force constants, with our own sum, gave 7% more in one cell. Twice the atoms moved GeSe₂'s by −1 ± 3%.", "cautions": ["Some of these results are doubtful; see the notes after them."], "at_300_k_w_per_m_k": 0.181, "its_standard_error_over_the_cells": 0.005, "by_cell_at_300_k_w_per_m_k": {"1": 0.168, "2": 0.17, "3": 0.184, "4": 0.196, "5": 0.178, "6": 0.19}, "thermal_diffusivity_at_300_k_mm2_per_s": 0.137, "by_temperature_w_per_m_k": {"100 K": 0.158, "150 K": 0.171, "200 K": 0.177, "250 K": 0.179, "300 K": 0.181, "400 K": 0.183, "500 K": 0.184, "600 K": 0.184}, "notes_on_the_results": {"cautions": ["In cells 1, 2 and 4, some interpolated modes away from Γ are imaginary, and are left out."]}}, "minimum_thermal_conductivity": {"method": "Cahill and Pohl's formula, for comparison, with the speeds of sound from Voigt's averages of VASP's r²SCAN+rVV10 elastic constants. For those a learned potential proposed how the ions follow a strain.", "known_error": "It reads high. For about 35 chalcogenides, the value at 300 K was a median 1.3 times the measured one, and 1.1 to 2.1 for eight in ten. Such cells' Young's moduli average about 14% under the measured ones, so the speeds are probably a little low.", "longitudinal_and_transverse_speeds_km_per_s": [2.26, 1.19], "at_300_k_w_per_m_k": 0.26, "at_high_temperature_w_per_m_k": 0.27}, "thermodynamics": {"method": "Our harmonic sums over the same r²SCAN+rVV10 modes of our DFT code, at constant volume.", "known_error": "They weren't checked against measurements. They leave out anharmonicity, expansion, the glass transition and the configurational entropy.", "heat_capacity_j_per_g_k": {"100 K": 0.208, "150 K": 0.245, "200 K": 0.262, "250 K": 0.272, "300 K": 0.277, "400 K": 0.283, "500 K": 0.285, "600 K": 0.287}, "vibrational_entropy_at_300_k_j_per_k_and_mole_of_atoms": 42.4, "zero_point_energy_mev_per_atom": 25.3}, "vibrations": {"method": "Our sums over the same harmonic r²SCAN+rVV10 modes and Allen–Feldman diffusivities of our DFT code, with the cells pooled. A participation ratio is 1 where all atoms share a mode's energy equally.", "known_error": "They weren't checked against measurements. In four cells of various glasses, VASP's wavenumbers agreed within about 5 cm⁻¹ (root mean square). So small a cell describes the lowest band poorly, and overstates a localised mode's participation ratio.", "columns": ["per cent of the modes", "their mean diffusivity in mm²/s", "per cent of the conductivity at 300 K", "their mean participation ratio at Γ", "per cent of the infrared intensity at Γ, by the Born charges of every cell"], "by_wavenumber_per_cm": {"0 to 20": [2.7, 0.515, 10.8, 0.38, 0.5], "20 to 40": [8.9, 0.308, 20.8, 0.45, 1.7], "40 to 60": [11.4, 0.214, 18.5, 0.44, 3.3], "60 to 80": [11.3, 0.157, 13.5, 0.43, 4.8], "80 to 100": [10.0, 0.128, 9.6, 0.38, 6.1], "100 to 120": [7.7, 0.109, 6.3, 0.31, 7.5], "120 to 140": [5.8, 0.082, 3.5, 0.21, 6.5], "140 to 160": [4.6, 0.073, 2.4, 0.16, 9.6], "160 to 180": [5.4, 0.075, 2.9, 0.18, 10.5], "180 to 200": [7.0, 0.078, 3.9, 0.22, 9.9], "200 to 220": [7.9, 0.062, 3.4, 0.2, 7.0], "220 to 240": [3.6, 0.036, 0.9, 0.11, 3.5], "240 to 260": [1.7, 0.033, 0.4, 0.05, 5.2], "260 to 280": [2.9, 0.047, 0.9, 0.06, 8.5], "280 to 300": [3.4, 0.043, 1.0, 0.06, 6.0], "300 to 320": [3.0, 0.036, 0.7, 0.05, 5.6], "320 to 340": [2.4, 0.026, 0.4, 0.04, 3.7], "340 to 360": [0.3, 0.003, 0.0, 0.03, 0.2]}}, "dielectric_response": {"method": "Perturbation theory in r²SCAN+rVV10 by our DFT code, on one shifted k-point, with the ions' part from the harmonic modes at Γ. One soft mode can dominate that part in a cell, so these are medians over every cell.", "known_error": "These weren't checked against measurements, and defect levels in a quenched cell's gap can inflate them. In 99 chalcogenide cells the electronic constant was a median 6% above that of a method in VASP, and the static one 9%. In cells 1, 2, 4, 5 and 6, the program warned that the k-points may be too few for this response.", "electronic_dielectric_constant": 9.78, "static_dielectric_constant": 29.8, "mean_born_charges_e": {"S": -2.27, "Sb": 3.27, "Se": -2.1}}, "run_times": ["r²SCAN+rVV10 relaxation, perturbation theory with a field and Allen–Feldman sums in our DFT code, 6 runs (100 atoms): 816 to 1,278 s each on 16 vCPUs (AMD EPYC)."]}